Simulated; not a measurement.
{"film": "amorphous GeSe₂", "gas": "CO", "method": "Plane-wave PAW DFT in VASP 6.6.1, at Γ, in fixed periodic cells with one neutral molecule or atom of the gas. The learned potential PET-MAD-S 1.6, with D3, proposed the sites and paths, and chose the optimiser's steps. Any structure here was then relaxed on r²SCAN+rVV10's own forces, with a cutoff of 400 eV and VASP's standard PAW datasets for most non-metals. Those settings also gave the vibrations, and leave multiple bonds such as N₂'s about 1% too long. Energies are single points at those structures, with more accurate datasets and a cutoff of 600 eV, in r²SCAN+rVV10, rev-vdW-DF2, PBE0-D3(BJ) and r²SCAN. The last lacks long-range dispersion, and any of them may prefer another site or path than the first's. Spin is assumed to be absent. Energies have no zero-point or thermal term, unless they say so.", "cells": "The film is modelled by 6 periodic cells, with no surface, which were chosen from 10 for a low energy and a wide gap. First a learned NEP potential quenched them from the melt at a median of about 0.5 K/ps under 0.3 GPa, and the learned PET-MAD-S 1.6 annealed those. r²SCAN, in an earlier build of our DFT code, then aged each by keeping whichever of over 100 local disturbances lowered it, and r²SCAN+rVV10 relaxed it to zero stress. This case tried 5 of them, with their atoms relaxed again in VASP.", "check_against_measurements": "This case has no verdict of its own. r²SCAN+rVV10's medians, with zero-point energy, were compared with measurements by marks that were set beforehand. Plain, melt-quenched amorphous SiO₂ passes, against silica glass. For He, Ne, H₂, O₂, Ar and N₂ the barriers to diffusion are off by 0.11 eV (14%) on average, and the permeabilities, at 200 to 1,000 °C, by a factor of 5. With Kr too, the permeabilities' activation energies are off by 0.16 eV (19%). Ar's barriers are too high, and O₂'s and N₂'s too low. SiO₂ of ordinary density that was built by bond switching is too open: its permeabilities are about 30 times too high, and their activation energies just miss their mark of 25%. A looser set of four barriers to diffusion, whose real films may differ from these cells, is off by 44%, and misses its mark of 35%. He's in amorphous ZrSiO₄ is within 1%, and water's is too low by under 10% in SiO₂ and by about a quarter in porous SiCOH, but H₂'s in hydrogenated carbon is six times too high. Against membranes that probably have pores or defects, with no mark, the activation energies of He and H₂ in SiC:H are six to eight times too high, and in the most methylated SiCOH, He's is about 20% too high and CO₂'s a third of the measured one. So a deposited film may pass a gas far more easily than these cells do.", "known_errors": "These are of the barrier to permeation in r²SCAN+rVV10, with percentages of the values' mean size. A case's cells scatter by 0.42 eV (37%) on average, as a standard deviation, so a median of five is itself rough. In cells of 22 films, nearly all of light elements, eight k-points or single points in a second code (our DFT code) each moved it by under 0.01 eV (under 1%) on average. Relaxing at the final settings moved it by 0.02 eV (1%), mostly through one cell that fell by a fifth. In the learned potential, eight copies of the cell with one molecule lowered it by 0.04 eV (3%) on average, and by up to 0.12 eV, in the 20 that converged. A harder search from another seed gave the same value, to 0.03 eV, in 24 of 28 cells, a lower one in two, a higher one in one, and no path in one. ", "film_alone": {"atoms_in_a_cell": {"Ge": 34, "Se": 68}, "density_g_per_cm3": 4.17, "median_gap_at_Γ_eV": {"r²SCAN+rVV10": 1.17, "rev-vdW-DF2": 0.94, "PBE0-D3(BJ)": 2.36, "r²SCAN": 1.17}}, "definitions": "A cell's path is the lowest that was found on which the gas can go on without end, in any one direction, through the periodic film. A window is a narrow place between two voids, and a top is a maximum of the energy along a path. The barrier to permeation is the highest top's energy minus the free gas's, and is negative where the whole path lies below that. The barrier to diffusion is that top's energy minus the cell's lowest site's, for a gas that has come to equilibrium among the sites. The gas has to stay whole, with no new covalent bond, though it may bind to a metal's ion, and H₂O, NH₃, HF and H₂ to any cation. Nothing here includes pinholes, cracks, grain boundaries, pores wider than a cell or transport after a reaction, any of which can carry far more in a real film. The potential searched the windows, dropping any hop in which the gas reacts, and it alone shows that a path joins up. DFT converged those of its tops that could be the highest, and their rivals, and then relaxed to both sides of the highest. A ring is a loop of the film's bonds at that top. The gas is followed in straight lines from the top to the minima on both sides, and may cross the smallest ring well before or after the top, which counts only if that ring is still whole. A larger ring is also named if one was found around the gas at the top. A top's lowest vibration is taken for the one along the path, and is left out. The gas's vibrations are harmonic, with the film held. One whose force constant is negative or under 0.05 eV/Å² is listed as soft, and is raised to that wherever it's used. The film's strain energy is that of its atoms as they stand, with the gas taken away, minus the relaxed film's. Two of the film's atoms count as bonded up to 0.33 Å beyond their covalent radii's sum, but not a metal to a metal, Si or Ge, nor two cations that only share an edge. A bond is listed as broken or made only if their distance also changes by more than 0.5 Å.", "cells_with_a_value": 5, "doubts": ["Some of these results are doubtful; see the notes after them."], "median_barrier_to_permeation_eV": {"r²SCAN+rVV10": 0.51, "rev-vdW-DF2": 0.55, "PBE0-D3(BJ)": 0.49, "r²SCAN": 0.74}, "methods_with_dispersion_agree_on_that": {"on_the_sign": true, "spread_eV": 0.06, "as_a_percent_of_r²SCAN+rVV10's": 12}, "median_barrier_to_diffusion_eV": {"r²SCAN+rVV10": 0.76, "rev-vdW-DF2": 0.79, "PBE0-D3(BJ)": 0.76, "r²SCAN": 0.75}, "r²SCAN+rVV10's_medians_with_the_gas's_zero-point_energy_eV": {"permeation": 0.54, "diffusion": 0.76}, "rough_permeability": {"about": "By transition-state theory at each cell's highest top alone: (kT/h) × (q_top/q_gas) × exp(−E/kT) × L²/(3V) ÷ RT. E is the barrier to permeation with no zero-point energy, L the path's repeat and V the cell's volume. q_top is the partition function of the gas's vibrations there, less the lowest, and q_gas the free ideal gas's in a unit volume, both from the bottoms of their wells. Every method takes r²SCAN+rVV10's vibrations. For a dilute gas, the flux through a film is this times the difference in pressure, divided by the thickness. It leaves out other paths and tops, tunnelling, the film's own motion and any change in the film on heating. It's therefore uncertain by a power of ten at best, and by many where the barrier is high, the film is cold or the cells differ.", "median_log10_of_mol_per_m_s_Pa": {"25 °C": {"r²SCAN+rVV10": -24.3, "rev-vdW-DF2": -25.0, "PBE0-D3(BJ)": -23.9, "r²SCAN": -28.1}, "200 °C": {"r²SCAN+rVV10": -20.8, "rev-vdW-DF2": -21.2, "PBE0-D3(BJ)": -20.6, "r²SCAN": -23.2}, "400 °C": {"r²SCAN+rVV10": -19.0, "rev-vdW-DF2": -19.2, "PBE0-D3(BJ)": -18.8, "r²SCAN": -20.7}}, "r²SCAN+rVV10's_in_each_cell": {"25 °C": [-29.8, -24.3, -22.5, -24.9, -21.8], "200 °C": [-24.5, -20.8, -19.6, -21.2, -19.3], "400 °C": [-21.8, -19.0, -18.1, -19.2, -18.0]}}, "by_cell": {"cell 1": {"search": "The potential tried 84 windows and relaxed 102 hops among 124 sites, in 64,142 force calls. The path repeats after 14.3 Å. DFT was run at 6 of its 10 tops, and at 10 of rival paths.", "highest_top": {"energy_above_the_free_gas_eV": {"r²SCAN+rVV10": 0.79, "rev-vdW-DF2": 0.74, "PBE0-D3(BJ)": 0.79, "r²SCAN": 1.04}, "r²SCAN+rVV10": {"zero-point_energy_above_the_free_gas's_eV": 0.04, "gas's_wavenumbers_per_cm": [160, 190, 200, 330, 2030], "gas's_bonds_Å": [1.15], "nearest_contacts_Å": "C···Se 2.56, C···Se 2.83, O···Se 2.90, O···Ge 3.00, O···Se 3.06, O···Ge 3.12", "gas's_Bader_charge": -0.15, "from_its_centre_to_the_untouched_film's_nearest_atom_Å": 2.44, "film's_largest_move_Å": "Se 0.78", "film's_strain_energy_eV": 0.38, "film's_bonds_changed": "none", "gas's_atoms_from_its_centre_Å": "O -0.17 0.46 -0.03; C 0.22 -0.62 0.03", "film's_atoms_within_4_Å_of_that_centre": "Se 0.49 -1.71 2.33; Se -2.97 -0.27 -0.14; Ge 0.64 0.67 2.86; Se -0.08 -1.68 -2.57; Ge 2.73 1.46 -0.65; Se 1.08 2.25 -2.18; Se 2.24 2.01 1.61; Ge -2.37 -1.12 -2.29; Se -1.67 1.37 2.88; Se 3.31 -0.81 -1.20; Ge 1.01 0.27 -3.46"}}, "barrier_to_diffusion_eV": {"r²SCAN+rVV10": 1.08, "rev-vdW-DF2": 1.02, "PBE0-D3(BJ)": 1.11, "r²SCAN": 1.11}, "the_step_across_that_top_in_r²SCAN+rVV10": {"gas's_move_Å": 3.9, "film's_largest_move_Å": 1.1, "smallest_ring_found_that_the_gas_passes_through": "Ge₁₀Se₁₁", "top_above_the_minima_on_its_two_sides,_at_the_relaxations'_settings_eV": [0.66, 0.06]}}, "cell 2": {"search": "The potential tried 73 windows and relaxed 66 hops among 102 sites, in 41,243 force calls. The path repeats after 14.8 Å. DFT was run at 7 of its 14 tops, and at 2 of rival paths.", "highest_top": {"energy_above_the_free_gas_eV": {"r²SCAN+rVV10": 0.51, "rev-vdW-DF2": 0.55, "PBE0-D3(BJ)": 0.49, "r²SCAN": 0.74}, "r²SCAN+rVV10": {"it_is": "a converged saddle", "zero-point_energy_above_the_free_gas's_eV": 0.03, "gas's_wavenumbers_per_cm": [90, 120, 160, 190, 2110], "gas's_bonds_Å": [1.143], "nearest_contacts_Å": "O···Se 3.06, C···Se 3.10, O···Se 3.24, O···Ge 3.24, C···Se 3.30, C···Ge 3.56", "gas's_Bader_charge": -0.09, "from_its_centre_to_the_untouched_film's_nearest_atom_Å": 2.36, "film's_largest_move_Å": "Se 1.04", "film's_strain_energy_eV": 0.49, "film's_bonds_changed": "none", "gas's_atoms_from_its_centre_Å": "O 0.29 0.00 0.40; C -0.38 0.01 -0.53", "film's_atoms_within_4_Å_of_that_centre": "Se -2.36 -0.02 1.95; Se 1.80 -1.49 -2.14; Se -0.48 3.22 0.21; Ge 2.20 -2.58 -0.03; Se 0.39 -3.06 1.46; Ge -2.41 2.29 1.30; Ge 3.54 -0.11 -1.32; Se 3.69 -0.97 0.89; Se 2.80 2.09 -1.79"}}, "barrier_to_diffusion_eV": {"r²SCAN+rVV10": 0.82, "rev-vdW-DF2": 0.85, "PBE0-D3(BJ)": 0.83, "r²SCAN": 0.83}, "the_step_across_that_top_in_r²SCAN+rVV10": {"gas's_move_Å": 4.8, "film's_largest_move_Å": 0.9, "smallest_ring_found_that_the_gas_passes_through": "our search found none, but can miss a large one", "top_above_the_minima_on_its_two_sides,_at_the_relaxations'_settings_eV": [0.62, 0.29]}}, "cell 3": {"search": "The potential tried 75 windows and relaxed 70 hops among 79 sites, in 43,620 force calls. The path repeats after 14.5 Å. DFT was run at 2 of its 4 tops, and at 4 of rival paths.", "highest_top": {"energy_above_the_free_gas_eV": {"r²SCAN+rVV10": 0.41, "rev-vdW-DF2": 0.49, "PBE0-D3(BJ)": 0.32, "r²SCAN": 0.63}, "r²SCAN+rVV10": {"zero-point_energy_above_the_free_gas's_eV": 0.03, "gas's_wavenumbers_per_cm": [80, 90, 180, 180, 2130], "gas's_bonds_Å": [1.14], "nearest_contacts_Å": "C···Se 3.03, C···Se 3.04, O···Se 3.23, O···Se 3.30, C···Se 3.32, C···Ge 3.59", "gas's_Bader_charge": -0.08, "from_its_centre_to_the_untouched_film's_nearest_atom_Å": 2.15, "film's_largest_move_Å": "Se 1.10", "film's_strain_energy_eV": 0.39, "film's_bonds_changed": "none", "gas's_atoms_from_its_centre_Å": "O 0.44 -0.18 0.11; C -0.59 0.24 -0.15", "film's_atoms_within_4_Å_of_that_centre": "Se -1.41 -2.69 -0.30; Se 0.55 3.04 -0.01; Se -0.66 -1.45 2.95; Se 0.34 1.34 -3.14; Se 0.93 -1.76 -3.11; Se 2.67 -2.27 1.17; Ge -0.50 3.24 -2.11; Se 1.50 1.51 3.30"}}, "barrier_to_diffusion_eV": {"r²SCAN+rVV10": 0.68, "rev-vdW-DF2": 0.76, "PBE0-D3(BJ)": 0.62, "r²SCAN": 0.69}, "the_step_across_that_top_in_r²SCAN+rVV10": {"gas's_move_Å": 5.5, "film's_largest_move_Å": 1.2, "smallest_ring_found_that_the_gas_passes_through": "Ge₁₃Se₁₄", "top_above_the_minima_on_its_two_sides,_at_the_relaxations'_settings_eV": [0.69, 0.01]}}, "cell 4": {"search": "The potential tried 74 windows and relaxed 73 hops among 97 sites, in 47,441 force calls. The path repeats after 19.5 Å. DFT was run at 7 of its 10 tops, and at 9 of rival paths.", "highest_top": {"energy_above_the_free_gas_eV": {"r²SCAN+rVV10": 0.55, "rev-vdW-DF2": 0.59, "PBE0-D3(BJ)": 0.52, "r²SCAN": 0.79}, "r²SCAN+rVV10": {"it_is": "a converged saddle", "zero-point_energy_above_the_free_gas's_eV": 0.03, "gas's_wavenumbers_per_cm": [120, 140, 160, 220, 2100], "gas's_bonds_Å": [1.144], "nearest_contacts_Å": "O···Se 2.93, C···Se 3.05, C···Se 3.08, O···Se 3.18, C···Se 3.19, C···Se 3.43", "gas's_Bader_charge": -0.11, "from_its_centre_to_the_untouched_film's_nearest_atom_Å": 1.98, "film's_largest_move_Å": "Se 1.11", "film's_strain_energy_eV": 0.47, "film's_bonds_changed": "none", "gas's_atoms_from_its_centre_Å": "O 0.33 -0.34 0.14; C -0.44 0.45 -0.18", "film's_atoms_within_4_Å_of_that_centre": "Se 0.60 -0.11 -2.99; Se -2.20 -0.62 2.10; Se 1.88 2.60 0.24; Se 1.53 -0.50 2.81; Se 2.71 -0.12 -1.96; Ge 1.81 1.85 2.50; Se -3.23 -1.04 -1.48; Ge 0.21 -2.47 -3.11"}}, "barrier_to_diffusion_eV": {"r²SCAN+rVV10": 0.76, "rev-vdW-DF2": 0.79, "PBE0-D3(BJ)": 0.76, "r²SCAN": 0.75}, "the_step_across_that_top_in_r²SCAN+rVV10": {"gas's_move_Å": 6.3, "film's_largest_move_Å": 0.8, "smallest_ring_found_that_the_gas_passes_through": "Ge₁₃Se₁₃", "top_above_the_minima_on_its_two_sides,_at_the_relaxations'_settings_eV": [0.75, 0.18]}}, "cell 5": {"search": "The potential tried 71 windows and relaxed 24 hops among 65 sites, in 21,731 force calls. The path repeats after 14.8 Å. DFT was run at 1 of its 7 tops, and at 1 of rival paths.", "highest_top": {"energy_above_the_free_gas_eV": {"r²SCAN+rVV10": 0.35, "rev-vdW-DF2": 0.28, "PBE0-D3(BJ)": 0.32, "r²SCAN": 0.58}, "r²SCAN+rVV10": {"it_is": "the highest of a few structures that were relaxed across the path, as no saddle converged near the proposed one", "zero-point_energy_above_the_free_gas's_eV": 0.04, "gas's_wavenumbers_per_cm": [100, 130, 200, 210, 2130], "gas's_bonds_Å": [1.14], "nearest_contacts_Å": "O···Se 2.87, O···Se 2.93, C···Se 2.99, C···Ge 3.09, C···Ge 3.34, O···Se 3.60", "gas's_Bader_charge": -0.09, "from_its_centre_to_the_untouched_film's_nearest_atom_Å": 2.44, "film's_largest_move_Å": "Se 0.50", "film's_strain_energy_eV": 0.3, "film's_bonds_changed": "none", "gas's_atoms_from_its_centre_Å": "O -0.42 0.17 0.19; C 0.55 -0.23 -0.25", "film's_atoms_within_4_Å_of_that_centre": "Se 0.00 2.28 -1.80; Se -1.96 -1.71 1.70; Se 2.08 -1.08 2.17; Ge 2.29 1.59 -2.04; Ge 3.76 -0.30 0.70; Se 3.39 1.97 0.06"}}, "barrier_to_diffusion_eV": {"r²SCAN+rVV10": 0.6, "rev-vdW-DF2": 0.53, "PBE0-D3(BJ)": 0.61, "r²SCAN": 0.61}}}, "notes_on_the_results": {"doubts": ["The search in cell 1 stopped at its limit, so a lower path is more likely to have been missed there.", "At cell 1's lowest site, the film has settled 0.18 eV below its first form, even with the gas taken out, so that energy counts from the settled film.", "In cell 2, r²SCAN+rVV10 confirmed no saddle at 1 of the path's tops, and slid well aside and below the proposal there, so the value may be too low.", "The relaxations from the two sides of cell 5's highest top ended in about the same place, so DFT hasn't shown what it joins."]}, "run_times": ["r²SCAN+rVV10 relaxation and vibrations of the free gas, in VASP (2 atoms): 667 s on 16 vCPUs (AMD EPYC).", "single points in r²SCAN+rVV10, then rev-vdW-DF2, then r²SCAN, then PBE0-D3(BJ), in VASP, 17 runs (2 to 104 atoms): 187 to 12,116 s each on 16 vCPUs (AMD EPYC, Intel Xeon).", "r²SCAN+rVV10 relaxation of the film alone, in VASP, 12 runs (102 atoms): 764 to 2,702 s each on 16 vCPUs (AMD EPYC, Intel Xeon).", "the search for sites and paths with the learned potential PET-MAD-S 1.6, 5 runs (104 atoms): 2,685 to 8,040 s each on 16 vCPUs (AMD EPYC).", "r²SCAN+rVV10 relaxation of the gas at a site, in VASP, 20 runs (104 atoms): 511 to 2,601 s each on 16 vCPUs (AMD EPYC, Intel Xeon).", "r²SCAN+rVV10 search for the saddle at a top, in VASP, 49 runs (104 atoms): 1,179 to 8,685 s each on 16 vCPUs (AMD EPYC, Intel Xeon).", "r²SCAN+rVV10 relaxations from both sides of the highest top, in VASP, 5 runs (104 atoms): 3,077 to 7,982 s each on 16 vCPUs (AMD EPYC, Intel Xeon).", "single points in r²SCAN+rVV10, in VASP, 10 runs (102 atoms): 772 to 1,641 s each on 16 vCPUs (AMD EPYC, Intel Xeon).", "r²SCAN+rVV10 vibrations of the gas in the held film, in VASP, 10 runs (104 atoms): 2,359 to 7,101 s each on 16 vCPUs (AMD EPYC, Intel Xeon)."]}